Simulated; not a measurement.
{"formula": "Sr2La3PaN6", "space_group": "C2/m", "property": "effective masses", "method": {"name": "r²SCAN without spin–orbit coupling or phonons, as the bare bands' conductivity masses, averaged over each edge's carriers at 300 K", "program": "The DFT code and BoltzTraP2 26.3.1", "known_error": "We have no test on f bands, whose masses depend strongly on the functional."}, "notes": ["A carrier's mass is the harmonic mean over directions.", "The distance to the next band is the least at one k-point, among the states within 0.1 eV of the edge.", "In reality an actinide's 5f bands are much changed by spin–orbit coupling and by correlation, which are left out, so the figures for any edge that is made of them are only a rough guide.", "Coordinates of k are in the reciprocal axes of the conventional cell.", "The remaining notes are on the crystal's structure and ground state.", "Few compounds of Pa have been made, so a missing competing phase is likelier than usual.", "With spin–orbit coupling a gap in r²SCAN is usually too narrow, so it needn't be nearer the real one than the gap without."], "values": {"electron_mass_mₑ": 0.66, "electron_masses_by_direction_mₑ": {"at 11° from a": 0.46, "at 11° from the normal to the ab plane": 0.62, "along b": 1.4}, "electron_density_of_states_mass_mₑ": 1.2, "effective_density_of_conduction_states_at_300_K_per_cm3": 3.5e+19, "conduction_bottom_at": "zone-boundary point k = (0.5, 0.5, −0.5)", "distance_to_the_next_conduction_band_eV": 0.66, "hole_mass_mₑ": 1.1, "hole_masses_by_direction_mₑ": {"at 2° from [101]": 0.95, "along b": 1.1, "along [10−1]": 1.5}, "hole_density_of_states_mass_mₑ": 3.0, "effective_density_of_valence_states_at_300_K_per_cm3": 1.3e+20, "valence_top_at": "zone-boundary point k = (0.5, 0.5, −0.5)", "distance_to_the_next_valence_band_eV": 0.13}, "structure": {"cell": {"a": 6.443, "b": 11.178, "c": 6.384, "beta": 109.58}, "sites": [["Sr", "4g", 0, 0.167, 0], ["La", "2c", 0, 0, 0.5], ["La", "4h", 0, 0.3379, 0.5], ["Pa", "2b", 0, 0.5, 0], ["N", "4i", 0.2902, 0, 0.2494], ["N", "8j", 0.2229, 0.3573, 0.2424]], "relaxed_in": "r²SCAN", "starting_structure": "a calculated one from the Alexandria database"}, "ground_state": {"method": "r²SCAN", "program": "dft", "energy_above_hull_meV_per_atom": 13, "magnetic_order": "none"}, "notes_on_the_results": {"notes": ["The remaining notes are on the crystal's structure and ground state.", "At its size, the gap in r²SCAN is typically 20 to 40% too narrow, by our tests, and can be under half the real one."]}, "run_times": {"this_property": ["r²SCAN single point with band energies, 5 runs (12 atoms, 36 k-points): from 9 s (bands at 264 k-points) to 27 s (bands at 320 k-points) on 16 vCPUs, summing to 75 s.", "BoltzTraP2, band interpolation and Boltzmann transport (12 atoms, 5 bands, 579 irreducible k-points): 8 s on 4 vCPUs (AMD EPYC).", "Together these used 21 vCPU-minutes."]}}